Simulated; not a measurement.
{"property": "core-level binding energies and their shifts (XPS)", "surface": "amorphous Al₂O₃ with 7.2 OH per nm²", "species": "benzotriazole (benzotriazole), adsorbed whole. 1 of its N is bonded to 1 Al of the surface. It donates 1 hydrogen bond.", "structure_from": "r²SCAN+rVV10 in our DFT code relaxed it, after a search with a learned potential. It's the lowest structure found in which the adsorbate stays whole, and its reactions, which may lead lower, weren't searched for. In that functional it lies at -1.53 eV from the clean slab and the free adsorbate.", "series": ["Core levels after adsorption of aromatic rings on amorphous Al₂O₃ with 7.2 OH per nm², changing the ring", "Core levels after adsorption of benzotriazole on hydroxylated amorphous oxides, changing the oxide"], "slab": "The slab was cut from a glass that the learned potential PET-MAD-S 1.6 quenched from the melt, and that r²SCAN+rVV10 relaxed to zero stress. Its lower part is held, and carries three split water molecules. That potential placed the water, and annealed the slab, and r²SCAN+rVV10 then chose among several forms. Here its cell has 36 Al, 61 O, 19 H, 6 C and 3 N in all, on 1.11 nm², which makes 0.90 of the added species per nm². This is one patch of 1.1 nm² of one glass, whose sites differ from each other and from other patches'. The clean face is metastable, as a rearranged form of a slab of 111 atoms lies about 1.0 eV lower in r²SCAN+rVV10.", "definition": "A binding energy is the energy that takes one electron out of that atom's core shell, with the other electrons relaxed and the nuclei held, as in the main line of an X-ray photoelectron spectrum (XPS). It counts from the clean face's vacuum level, with the substrate's own lines held where they are on the clean face, as spectra are aligned in practice. A measured spectrum counts from the sample's Fermi level, and so lies several eV lower, so it's the distances between the lines here, the substrate's included, that compare with one. A shift is this line less the other, so that a positive one is a higher binding energy. Its initial-state part is the change in the depth of the shell's Kohn–Sham level without a hole, and its final-state part is the rest, which is negative where the hole is better screened. Satellites, multiplets and vibrations are left out.", "method": "Plane-wave PAW DFT in VASP 6.6.1, in r²SCAN, HSE06 and PBEsol, all on that one structure, with a cutoff of 450 eV, real-space projectors, Gaussian smearing of 0.05 eV, the Γ point, and the Coulomb kernel cut off across the vacuum. The PAW files are Al_GW, O, H, C and N_GW. Each energy is the difference of two self-consistent total energies, with and without the hole (ΔSCF). The hole is spherical and has no spin, and the rest of the core is frozen. The runs have no spin. The electron leaves the slab. Our own classical correction turns the thin slab, with a hole in every cell, into a thick solid with one hole. It treats the hole as a charge in a layered dielectric (after Komsa and Pasquarello, Phys. Rev. Lett. 110, 095505, 2013), whose permittivity is the slab's own answer to a field in r²SCAN. With a hole the bands' fillings are held, with few or no empty bands, so VASP's warnings of too few bands and of their order are expected. The energy is minimised until a step gains under 3 meV, or for at most 16 steps (twice, if those still gain over 30), in PBEsol from the ground state's orbitals, and then in each other functional from the last one's. That aims at the state which grows out of the ground state, though where the hole pulls an empty level down, electrons can drift into it. Charges are Bader's, from critic2, and count the hole's own. They're only a rough guide to a shift, since a hole makes its atom's basin swell, and the border between two atoms of one element moves easily. So a species' gain of Bader electrons overstates what the hole draws from the slab, most of all where its atom is bonded to the surface. A bond here is a distance within about 0.4 Å of the sum of two covalent radii.", "scale": "The calculation gives only differences, so each functional is made to match one measured line of each element, which no shift depends on: N 1s at 405.52 eV in NH3 gas (as given by Jana and Herbert, 2023); C 1s at 290.84 eV in CH4 gas (as given by Wang and Chong, 2025); Al 2p3/2 at 72.7 eV from the Fermi level in aluminium (as given by Preobrajenski et al., 2021), with HSE06 made to match r²SCAN on AlCl3 gas instead; O 1s at 539.9 eV in H2O gas (as given by Ozaki et al., 2016). ", "known_errors": "Our lab check was on OH, water and small molecules on oxides, half of them on TiO₂. r²SCAN missed 14 measured shifts between two lines of one element in one sample by 0.30 eV on average, or 11% of their mean size (HSE06 by 0.31 eV and PBEsol by 0.29 eV), and by 1.1 at most, and had the right sign in 14 of the 14 of 0.2 eV or more. It missed 4 distances between lines of unlike elements by 0.34 eV on average, or 0.16% (HSE06 by 0.26 eV and PBEsol by 0.53 eV), and by 0.5 at most. That met our own marks. It had no case like this one, with such a species on this sort of substrate, so these values' errors may be larger. The scale of Al is set in a metallic crystal, and carries over to other materials less well. On such scales r²SCAN's binding energies of gases were off from measurements by -0.1 to +0.1 eV for Sn, -1.2 to -0.3 eV for Ti, -1.1 to -0.3 eV for Cr, +0.3 to +0.4 eV for Fe and +0.2 to +0.9 eV for Co (at most 0.3%), and no other element was tested. A distance between such a line and another element's has that error too, and shifts between like compounds should be surer. On the molecules by which we chose the PAW files, r²SCAN's shifts differed on average from those of all-electron PySCF, whose whole core relaxes, by 0.04 eV for N (1%; 8 molecules; 0.02 eV in the final-state part alone), 0.05 eV for C (1%; 10 molecules; 0.03 eV in the final-state part alone), 0.15 eV for Al (6%; 6 molecules; 0.09 eV in the final-state part alone) and 0.03 eV for O (2%; 8 molecules; 0.05 eV in the final-state part alone). In tests on a few insulators and semiconductors, a line moved by 0.03 eV on average and 0.16 at most with the holes twice as far apart, at the same coverage (21 holes, in PBEsol); by 0.03 eV on average and 0.10 at most with a thicker slab (9 holes, in PBEsol); by 0.01 eV on average and 0.08 at most with a finer k-mesh (15 holes, in PBEsol); by 0.03 eV on average and 0.13 at most with a cutoff of 600 eV and exact projectors (9 holes, in r²SCAN). Between our thin slabs of one compound, the distance of the substrate's own lines from each other varies by up to about 0.4 eV (0.7 in SrTiO₃). No shift of a surface species from a free molecule was checked against measurements, and such a one also has the error of the face's vacuum level. The lines are for this coverage, and include the field of the species in the other cells. In three PBEsol tests outside metals, a quarter of the coverage moved a line by 0.14 to 0.37 eV, or 14 to 27% of the species' change to the vacuum level. A line also depends on its structure: bonds 0.02 Å shorter moved one molecule's Hf 4f by 0.22 eV.", "substrate": {"about": "Its own lines are of a hole on one atom near the clean slab's middle, which is only 5 Å under its outermost atoms, moved by their initial-state shifts to the mean of that element's atoms there.", "binding_energy_eV": {"Al 2p3/2": {"r²SCAN": 79.2, "HSE06": 79.16, "PBEsol": 78.93}, "O 1s": {"r²SCAN": 536.03, "HSE06": 535.99, "PBEsol": 536.04}}, "standard_deviation_of_those_atoms'_levels_in_r²SCAN_eV": {"Al": 0.38, "O": 0.44}, "electronic_permittivity_in_the_slab's_middle_in_r²SCAN": 2.8, "change_of_the_vacuum_level_from_the_clean_face's_in_r²SCAN_eV": -0.86}, "lines": [{"line": "N 1s", "atom": "N1", "which_is": "N in benzotriazole, bonded to N and C, and to Al of the surface", "atoms_like_it_with_itself": 1, "bond_lengths_ang": {"N": [1.31], "C": [1.37], "surface Al": [2.11]}, "height_over_the_clean_face's_outermost_heavy_atom_ang": 0.0, "binding_energy_eV": {"r²SCAN": 405.46, "HSE06": 405.59, "PBEsol": 405.49}, "shifts": [{"from": "free benzotriazole's N bonded to N and C", "eV": {"r²SCAN": 0.28, "HSE06": 0.28, "PBEsol": 0.23}, "initial-state_part_in_r²SCAN_eV": 1.4, "final-state_part_in_r²SCAN_eV": -1.12}], "in_r²SCAN": {"bader_charge_without_and_with_the_hole_e": [-0.81, -0.85], "species'_gain_of_bader_electrons_with_the_hole": 0.14, "correction_for_the_hole's_images_already_included_eV": 3.11}}, {"line": "C 1s", "atom": "C2", "which_is": "C in benzotriazole, bonded to N and 2 C", "atoms_like_it_with_itself": 2, "bond_lengths_ang": {"N": [1.37], "C": [1.4, 1.41]}, "height_over_the_clean_face's_outermost_heavy_atom_ang": 1.0, "binding_energy_eV": {"r²SCAN": 291.33, "HSE06": 291.43, "PBEsol": 291.36}, "shifts": [{"from": "free benzotriazole's C bonded to N and 2 C (the one at 291.17 eV in r²SCAN, 1.38, 1.40 and 1.41 Å from its heavy neighbours)", "eV": {"HSE06": 0.19, "PBEsol": 0.08}, "initial-state_part_in_r²SCAN_eV": 1.06, "final-state_part_in_r²SCAN_eV": -0.91}], "in_r²SCAN": {"bader_charge_without_and_with_the_hole_e": [0.45, -0.81], "species'_gain_of_bader_electrons_with_the_hole": 0.11, "range_of_the_like_atoms'_initial-state_shifts_from_this_one_eV": [0.0, 0.29], "correction_for_the_hole's_images_already_included_eV": 3.18}}, {"line": "N 1s", "atom": "N3", "which_is": "N in benzotriazole, bonded to 2 N", "atoms_like_it_with_itself": 1, "bond_lengths_ang": {"N": [1.31, 1.32]}, "height_over_the_clean_face's_outermost_heavy_atom_ang": -0.3, "binding_energy_eV": {"r²SCAN": 406.14, "HSE06": 406.31, "PBEsol": 406.15}, "shifts": [{"from": "free benzotriazole's N bonded to 2 N", "eV": {"r²SCAN": -0.01, "HSE06": 0.01, "PBEsol": -0.07}, "initial-state_part_in_r²SCAN_eV": 1.04, "final-state_part_in_r²SCAN_eV": -1.05}], "in_r²SCAN": {"bader_charge_without_and_with_the_hole_e": [-0.06, -0.37], "species'_gain_of_bader_electrons_with_the_hole": 0.12, "correction_for_the_hole's_images_already_included_eV": 3.15}}, {"line": "N 1s", "atom": "N4", "which_is": "N in benzotriazole, bonded to H, N and C", "atoms_like_it_with_itself": 1, "bond_lengths_ang": {"H": [1.08], "N": [1.32], "C": [1.36]}, "hydrogen_bonds": ["donated to O, 1.54 Å from the H"], "height_over_the_clean_face's_outermost_heavy_atom_ang": 0.5, "binding_energy_eV": {"r²SCAN": 406.37, "HSE06": 406.46, "PBEsol": 406.35}, "shifts": [{"from": "free benzotriazole's N bonded to H, C and N", "eV": {"r²SCAN": -0.56, "HSE06": -0.51, "PBEsol": -0.63}, "initial-state_part_in_r²SCAN_eV": 0.51, "final-state_part_in_r²SCAN_eV": -1.07}], "in_r²SCAN": {"bader_charge_without_and_with_the_hole_e": [-0.85, -0.92], "correction_for_the_hole's_images_already_included_eV": 3.12}}, {"line": "C 1s", "atom": "C5", "which_is": "C in benzotriazole, bonded to H and 2 C", "atoms_like_it_with_itself": 4, "bond_lengths_ang": {"H": [1.08], "C": [1.38, 1.4]}, "height_over_the_clean_face's_outermost_heavy_atom_ang": 1.6, "binding_energy_eV": {"r²SCAN": 290.59, "HSE06": 290.67, "PBEsol": 290.6}, "shifts": [{"from": "free benzotriazole's C bonded to H and 2 C (the mean of 4 such atoms, at 290.61 eV in r²SCAN, which lie from 290.48 to 290.77)", "eV": {"r²SCAN": -0.02, "HSE06": 0.01, "PBEsol": -0.09}, "initial-state_part_in_r²SCAN_eV": 0.78, "final-state_part_in_r²SCAN_eV": -0.8}], "in_r²SCAN": {"bader_charge_without_and_with_the_hole_e": [0.08, -1.21], "species'_gain_of_bader_electrons_with_the_hole": 0.09, "range_of_the_like_atoms'_initial-state_shifts_from_this_one_eV": [-0.03, 0.17], "correction_for_the_hole's_images_already_included_eV": 3.24}}, {"line": "Al 2p3/2", "atom": "Al6", "which_is": "surface Al bonded to 5 O, and to N of the species", "atoms_like_it_with_itself": 1, "bond_lengths_ang": {"O": [1.83, 1.86, 1.87, 1.98, 2.13], "species N": [2.11]}, "height_over_the_clean_face's_outermost_heavy_atom_ang": -1.9, "binding_energy_eV": {"r²SCAN": 79.73, "HSE06": 79.71, "PBEsol": 79.43}, "shifts": [{"from": "the substrate's own line", "eV": {"r²SCAN": 0.53, "HSE06": 0.55, "PBEsol": 0.5}, "initial-state_part_in_r²SCAN_eV": 0.52, "final-state_part_in_r²SCAN_eV": 0.01}], "in_r²SCAN": {"bader_charge_without_and_with_the_hole_e": [2.52, 2.94], "correction_for_the_hole's_images_already_included_eV": 2.86}}], "agreement_of_the_functionals": {"shifts_whose_sign_they_agree_on": 3, "shifts_whose_sign_they_disagree_on": 0, "other_shifts_within_0.1_eV_of_zero_in_one_or_more": 3, "their_mean_span": "0.09 eV, or 33% of the shifts' mean size"}, "clean_face's_top_atoms'_binding_energies_in_r²SCAN_eV": ["Al bonded to 5 O, 1.4 Å deep: 79.40", "Al bonded to 5 O, 3.2 Å deep: 79.84", "Al bonded to 6 O, 2.8 Å deep: 79.67", "Al bonded to 4 O, 3.0 Å deep: 79.31"], "structure": {"about": "In Å, with z along the outward normal. The atoms with lines are numbered, and the rest of the species and the slab's nearest atoms follow.", "cell_ang": [[10.363, 0.0, 0.0], [-0.074, 10.699, 0.0], [0.0, 0.0, 26.0]], "atoms": ["N1 0.00 0.00 0.00", "C2 0.45 0.77 1.05", "N3 -1.24 0.34 -0.25", "N4 -1.62 1.30 0.56", "C5 1.68 0.81 1.70", "Al6 0.92 -0.31 -1.87", "C 1.82 1.76 2.69", "C 0.78 2.64 3.04", "C -0.45 2.59 2.41", "C -0.60 1.64 1.40", "H 2.76 1.83 3.23", "H 0.94 3.36 3.82", "H -1.26 3.26 2.68", "H -2.51 1.84 0.25", "H 2.49 0.14 1.41", "O -3.66 2.56 -0.48", "O 1.98 -1.80 -1.83", "O -0.62 -1.24 -2.38", "O 2.26 0.85 -1.30", "O -0.17 1.23 -2.46", "H -4.44 2.21 -0.04", "O 1.94 0.01 -3.71", "H 2.01 1.71 -0.90", "Al -1.53 0.21 -2.89", "Al 2.92 -1.56 -3.43", "H -2.82 4.21 -1.36", "Al 3.27 1.08 -2.81", "O -3.21 0.66 -2.41", "Al -3.84 2.39 -2.33", "H 2.05 3.71 0.43", "Al -0.63 -2.59 -3.50", "Al 0.41 2.56 -3.39", "O 1.03 -2.80 -4.05", "O -2.78 4.01 -2.31", "O 4.24 -0.42 -2.71", "O 1.92 3.48 -0.49", "Al 2.53 -3.42 -1.36", "O 2.16 2.73 -3.27"]}, "run_times": ["the ground state of a slab in VASP, in PBEsol and then r²SCAN and then HSE06, with its answer to a field (125 atoms): 1,078 s on 16 vCPUs (AMD EPYC).", "a core hole of a slab in VASP, in PBEsol and then r²SCAN and then HSE06, 6 runs (125 atoms): 367 to 560 s each on 16 vCPUs (AMD EPYC, Intel Xeon)."]}